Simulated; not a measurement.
{"formula": "YbPb2P2", "space_group": "R-3m", "property": "band gap", "method": {"name": "HSE06, without phonons or spin–orbit coupling, but for the values that name the coupling", "program": "dft", "known_error": "In our tests HSE06 closed several narrow gaps, of up to 0.3 eV, and an optical one of 0.75 eV. A zero can also be false where the real crystal has a lower symmetry."}, "notes": ["The remaining notes are on the crystal's structure and ground state.", "r²SCAN binds trivalent Yb too weakly, by about 0.6 eV for each Yb atom beyond its usual error, and divalent YbCl₂ by 0.4, in our tests against measurement."], "caution": "The crystal's structure or ground state is in some doubt; see the notes after the results.", "structure": {"cell": {"a": 4.068, "c": 27.51}, "sites": [["Yb", "3a", 0, 0, 0], ["Pb", "6c", 0, 0, 0.2211], ["P", "6c", 0, 0, 0.3921]], "relaxed_in": "r²SCAN+rVV10", "starting_structure": "a calculated one from the Alexandria database"}, "values": {"band_gap_eV": 0.0, "band_gap_with_spin_orbit_eV": 0.0}, "ground_state": {"method": "r²SCAN+rVV10", "program": "dft", "energy_above_hull_meV_per_atom": 0, "band_gap_eV": 0.0, "band_gap_with_spin_orbit_eV": 0.0, "magnetic_order": "none"}, "notes_on_the_results": {"notes": ["The valence and conduction bands overlap, by at least 0.31 eV.", "When HSE06 is made self-consistent with spin–orbit coupling, any gap is still under 0.05 eV.", "The remaining notes are on the crystal's structure and ground state.", "r²SCAN puts ytterbium's filled 4f states too high, which often closes a gap. In that functional the crystal's electrons nearly fill whole bands, so the real one may well be a semiconductor.", "Spin–orbit coupling takes the ground state's density of states at the Fermi level from 0.14 to 0.39 per eV per atom."]}, "run_times": {"this_property": ["HSE06 single point with band energies (5 atoms, 121 k-points, bands at 6 k-points): 90 s on 16 vCPUs (Intel Xeon).", "HSE06+SOC single point with band energies (5 atoms, 121 k-points, bands at 2 k-points): 5.0 min on 16 vCPUs (Intel Xeon).", "Together these used 1.7 vCPU-hours."]}}